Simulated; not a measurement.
{"formula": "Y4IrAg3", "space_group": "R-3m", "property": "Mössbauer parameters", "of": {"nucleus": "193Ir"}, "method": {"name": "r²SCAN", "program": "dft", "known_error": "These runs use's own PAW data, which differ from the ground state's."}, "notes": ["Spin–orbit coupling is left out, which can move the gradients at and beside Ir. In our tests it moved some heavy elements' by next to nothing, and Bi's in Bi₂Se₃ by over half."], "values": {"sites": {"Ir": {"isomer_shift_mm_per_s": 1.98, "quadrupole_splitting_mm_per_s": 1.47, "Vzz_1e21_V_per_m2": 9.55, "asymmetry": 0, "Vzz_axis": "along c (towards a neighbouring Y)"}}}, "structure": {"cell": {"a": 5.056, "c": 24.624}, "sites": [["Y", "6c", 0, 0, 0.1181], ["Y", "6c", 0, 0, 0.3693], ["Ir", "3a", 0, 0, 0], ["Ag", "3b", 0, 0, 0.5], ["Ag", "6c", 0, 0, 0.2444]], "relaxed_in": "r²SCAN", "starting_structure": "a guess, made by putting other elements into another crystal's structure, and relaxing or resizing it with learned potentials"}, "ground_state": {"method": "r²SCAN", "program": "dft", "energy_above_hull_meV_per_atom": 0, "magnetic_order": "none"}, "notes_on_the_results": {"notes": ["The parameters are for atoms at rest. Velocities are for the γ ray of 73 keV. The splitting has the sign of eQVzz, for the ground level's tabulated quadrupole moment Q of +751 mb (Stone, IAEA, INDC(NDS)-0833, 2021).", "By Löwdin's projections in the DFT code, Ir's d orbitals hold 8.15 electrons, and dxy + dx²−y² − (dxz + dyz)/2 − dz² is +0.04, with z along the axis of Vzz. These counts move charge from anions to cations, so they compare only between sites with like neighbours, and to about 0.03 electron. A positive imbalance makes Vzz more positive, but uneven p orbitals, which aren't counted, often outweigh it.", "The isomer shift is against Ir metal, from the density at the nucleus by a straight line that is fitted to the measured shifts of 7 sites. So few sites make the known error itself unsure, and five of them are complex ions, which we calculated in salts of our own choice."]}, "run_times": {"this_property": ["r²SCAN single point with electric field gradients (8 atoms, 2,048 k-points): 2.0 min on 4 vCPUs (Intel Xeon).", "r²SCAN single point with electric field gradients on a coarser k-mesh as a check (8 atoms, 1,323 k-points): 28 s on 4 vCPUs (Intel Xeon).", "r²SCAN single point (8 atoms, 500 k-points): 13 s on 4 vCPUs (AMD EPYC).", "Together these used 11 vCPU-minutes."]}}